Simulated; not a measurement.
{"formula": "K2Cu2CrTe4", "space_group": "C2/m", "property": "magnetic ground state among collinear orders", "method": {"name": "r²SCAN+rVV10", "program": "dft", "known_error": "On metals of V to Ni other than oxides and halides in our tests, it told rightly whether a magnet has a net moment or is an antiferromagnet in 82 of 96, made strong magnets' net moments 14% too large on average, and gave moments to 13 of 22 that have no magnetic order. Its competing phases and elements may have used any of our builds. Put on one zero, their energies agreed within 0.13 meV per atom in nine of ten, but about one magnetic run in fifty ended in another state."}, "notes": ["The moments are spins alone, and a site's is that within a sphere whose radius is about 0.4 of its atom's shortest bond.", "A label such as Te1 counts that element's sites, in the structure's order.", "The values with spin–orbit coupling rest on a further run, with no atom moved and the spins started along c. All the others leave it out.", "Plain r²SCAN's moments in the antiferromagnetic metals that we tested were about right where the measured ones are large, but 1 to 2 μB too high where those are about 2 μB or less. Plain r²SCAN also gives moments, small or large, to many metals that have no magnetic order."], "caution": "Some of these results are doubtful; see the notes after them.", "structure": {"cell": {"a": 15.423, "b": 4.052, "c": 8.172, "beta": 110.09}, "sites": [["K", "4i", 0.1307, 0, 0.5636], ["Cu", "4i", 0.3057, 0, 0.0131], ["Cr", "2a", 0, 0, 0], ["Te", "4i", 0.1907, 0, 0.1833], ["Te", "4i", 0.4807, 0, 0.2163]], "relaxed_in": "r²SCAN+rVV10", "starting_structure": "a calculated one from the Alexandria database"}, "values": {"magnetic_order": "antiferromagnetic", "kind_of_order_is_decided_in_this_method": false, "net_moment_μB_per_formula_unit": 0.0, "site_moments_μB": {"Cr": [3.19, -3.19], "Te1": [0.05, -0.05], "Te2": [0.09, -0.09]}, "with_spin_orbit": {"sizes_of_spin_moments_μB": {"Cr": 3.19}}, "without_it_on_the_same_k_points": {"sizes_of_spin_moments_μB": {"Cr": 3.18}}, "list_of_orders": [{"order": "spins opposed in none of the Cr–Cr pairs at 4.05 Å, half at 7.97 Å and all at 8.17 Å", "energy_meV_per_magnetic_atom": -1.7}, {"order": "the ground state's order (spins opposed in none of the Cr–Cr pairs at 4.05 Å, none at 7.97 Å and all at 8.17 Å)", "energy_meV_per_magnetic_atom": -1.6}, {"order": "spins opposed in none of the Cr–Cr pairs at 4.05 Å, none at 7.97 Å and half at 8.17 Å", "energy_meV_per_magnetic_atom": -0.8}, {"order": "spins opposed in none of the Cr–Cr pairs at 4.05 Å, all at 7.97 Å and all at 8.17 Å", "energy_meV_per_magnetic_atom": -0.3}, {"order": "parallel spins", "energy_meV_per_magnetic_atom": 0}, {"order": "spins opposed in all of the Cr–Cr pairs at 4.05 Å, half at 7.97 Å and all at 8.17 Å", "energy_meV_per_magnetic_atom": 35}]}, "ground_state": {"method": "r²SCAN+rVV10", "program": "dft", "energy_above_hull_meV_per_atom": 5}, "notes_on_the_results": {"notes": ["By their coarse meshes of k-points, the list's energies can be several meV off.", "The magnetic order is undecided, since the lowest states are too close to rank with confidence. One of them has a net moment of 2.8 μB per formula unit, and the values are for another. Spins are parallel out to 8.10 Å, and opposed in all of the Cr–Cr pairs at 8.17 Å and in all at 9.12 Å. The spins form alternating (001) layers, 7.7 Å apart.", "This is the lowest state found from nine collinear starts. The list's distances and energies, per Cr, are from rougher runs with fewer k-points, on the structure relaxed from parallel spins. With the full k-points, and relaxed only where that promised a gain, this state lies 1.0 meV per Cr below parallel spins. Relaxing this order promised next to no gain, so its structure is the one to which the parallel start relaxed. The order that is lowest in the list ends 3.4 meV per Cr above this one. The list leaves out further states, from +5.4 up."]}}